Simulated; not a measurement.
{"formula": "CuAg7", "space_group": "R-3m", "property": "electric field gradients and quadrupole couplings", "method": {"name": "r²SCAN", "program": "dft", "known_error": "In our tests on 74 crystals, 83 quadrupole couplings of various elements lay typically 10% from the measured ones, and within 25% four times in five, though small ones can be far off."}, "caution": "Some of these results are doubtful; see the notes after them.", "structure": {"cell": {"a": 2.878, "c": 55.514}, "sites": [["Cu", "3a", 0, 0, 0], ["Ag", "3b", 0, 0, 0.5], ["Ag", "6c", 0, 0, 0.1237], ["Ag", "6c", 0, 0, 0.2526], ["Ag", "6c", 0, 0, 0.3711]], "relaxed_in": "r²SCAN", "starting_structure": "a calculated one from the Open Quantum Materials Database"}, "values": {"sites": null}, "ground_state": {"method": "r²SCAN", "program": "dft", "energy_above_hull_meV_per_atom": 43, "magnetic_order": "none"}, "notes_on_the_results": {"notes": ["The gradients are for atoms at rest. Vzz is the tensor's principal value of largest size, in 10²¹ V/m², and η its asymmetry. C_Q is the size of eQVzz/h, for ⁶³Cu, which has spin 3/2 and Q = −220 mb (Stone, IAEA, INDC(NDS)-0833, 2021). A site's number counts its element's sites in the structure's order. None is given as a value, since a gradient at Cu didn't settle.", "The gradient at Cu didn't settle, since its Vzz of about −0.82 changes by 0.40 on a coarser mesh of k-points.", "Vzz at other sites: Ag1 +0.15, Ag2 +0.17, Ag3 +0.41, Ag4 +0.41. Vzz at Ag1 and Ag4 is unsure, since it changes much with the k-points.", "At another element's site that isn't called unsure, a coarser mesh of k-points may change the gradient by up to a quarter, or by 0.04 × 10²¹ V/m² where it is small.", "The remaining notes are on the crystal's structure and ground state.", "Another structure of this formula, one from OQMD in space group P4/mmm, lies 10 meV per atom below the crystal."]}, "run_times": {"this_property": ["r²SCAN single point with electric field gradients, 2 runs (8 atoms): 13 s (1,728 k-points) and 18 s (3,136 k-points) on 16 vCPUs (Intel Xeon)."]}}